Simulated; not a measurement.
{"formula": "CaMn2(PO4)2", "space_group": "C2/c", "property": "magnetic ground state among collinear orders", "method": {"name": "r²SCAN+U (U = 1.7 eV on Mn)", "program": "dft", "known_error": "On oxides and halides with a U in our tests, it told rightly whether a magnet has a net moment or is an antiferromagnet in 158 of 184, missed measured ordered moments by 0.3 μB on average, and gave an order to 10 of 11 that really have none. Its competing phases and elements may have used any of our builds. Put on one zero, their energies agreed within 0.13 meV per atom in nine of ten, but about one magnetic run in fifty ended in another state."}, "notes": ["The moments are spins alone, and a site's is that within a sphere whose radius is about 0.4 of its atom's shortest bond.", "A label such as Mn1 counts that element's sites, in the structure's order.", "In our tests on oxides of divalent Mn or Ni, the gap in r²SCAN with a U was mostly too narrow, by up to 1.8 eV."], "caution": "Some of these results are doubtful; see the notes after them.", "structure": {"cell": {"a": 16.468, "b": 5.129, "c": 17.589, "beta": 116.47}, "sites": [["Ca", "8f", 0.2366, 0.0922, 0.1542], ["Mn", "4a", 0, 0, 0], ["Mn", "4e", 0, 0.692, 0.25], ["Mn", "8f", 0.1201, 0.4461, 0.9603], ["P", "8f", 0.0968, 0.4683, 0.6315], ["P", "8f", 0.1592, 0.0436, 0.3904], ["O", "8f", 0.0121, 0.4737, 0.6479], ["O", "8f", 0.0781, 0.3389, 0.0571], ["O", "8f", 0.1062, 0.0185, 0.9422], ["O", "8f", 0.1094, 0.1939, 0.603], ["O", "8f", 0.1162, 0.095, 0.8037], ["O", "8f", 0.1657, 0.3414, 0.3829], ["O", "8f", 0.182, 0.4423, 0.2087], ["O", "8f", 0.2451, 0.424, 0.0645]], "relaxed_in": "r²SCAN+U (U = 1.7 eV on Mn)", "starting_structure": "a calculated one from the Materials Project"}, "values": {"magnetic_order": "ferrimagnetic", "kind_of_order_is_decided_in_this_method": true, "net_moment_μB_per_formula_unit": 0.0, "site_moments_μB": {"Mn1": 4.25, "Mn3": -4.15, "Mn2": 4.1}, "list_of_orders": [{"order": "spins opposed in all of the Mn1–Mn3 pairs at 3.30 Å, all of the Mn2–Mn3 pairs at 3.42 Å, none of the Mn1–Mn3 pairs at 3.71 Å and half of the Mn3–Mn3 pairs at 4.33 Å", "energy_meV_per_magnetic_atom": -9.7}, {"order": "the ground state's order (spins opposed in all of the Mn1–Mn3 pairs at 3.30 Å, all of the Mn2–Mn3 pairs at 3.42 Å, all of the Mn1–Mn3 pairs at 3.71 Å and none of the Mn3–Mn3 pairs at 4.33 Å)", "energy_meV_per_magnetic_atom": -9.1}, {"order": "spins opposed in all of the Mn1–Mn3 pairs at 3.30 Å, all of the Mn2–Mn3 pairs at 3.42 Å, all of the Mn1–Mn3 pairs at 3.71 Å and all of the Mn3–Mn3 pairs at 4.33 Å", "energy_meV_per_magnetic_atom": -9.0}, {"order": "parallel spins", "energy_meV_per_magnetic_atom": 0}]}, "ground_state": {"method": "r²SCAN+U", "program": "dft", "energy_above_hull_meV_per_atom": 5}, "notes_on_the_results": {"notes": ["By their coarse meshes of k-points, the list's energies can be several meV off.", "The crystal's relaxation began in space group Cc with 52 atoms in the primitive cell, and ended within 0.03 Å of the higher symmetry of space group C2/c.", "Spins are opposed in all of the Mn1–Mn3 pairs at 3.30 Å and in all of the Mn2–Mn3 pairs at 3.40 Å.", "No state is clearly lower than this one, of those found from 42 collinear starts. The list's distances and energies, per Mn, are from rougher runs with fewer k-points, on the structure relaxed from parallel spins. With the two compared states relaxed and with the full k-points, this state lies 9.3 meV per Mn below parallel spins. The list leaves out further states, from −8.9 up."]}}